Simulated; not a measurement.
{"property": "capture of carriers at a defect's level", "host": "diamond", "formula": "C", "space_group": "Fd-3m", "defect": "a vacancy of C next to a vacancy of C", "symbol": "v_C–v_C", "level": "(-1/-2)", "series": ["Capture at the levels of v_C–v_C in diamond", "Capture at the (-1/-2) level of v_C in diamond, alone and with a neighbouring defect"], "method": "Every value is calculated by DFT, and not measured, in our plane-wave PAW DFT code. Each is under its method's name: the screened hybrid HSE06; DD-r²SCAN, which is r²SCAN with a share of 1/ε∞ = 0.173 of unscreened exact exchange; the middle-range hybrid HISS; or plain r²SCAN, whose gap is too narrow. The cell has 216 sites, on r²SCAN's lattice, with a shifted 2×2×2 k-mesh and smooth cutoffs centred on 390 eV (HSE06, DD-r²SCAN, HISS and r²SCAN). Each charge's start came from a search of many sites, shapes and spins in r²SCAN and HSE06, on an earlier build. HSE06 relaxed those starts. To find two states that a downhill path joins, one charge's structure is then given the other charge and relaxed. Each method relaxed both states at those spins, and followed each along the line through the minima, with closed shells kept unpolarised. Lower electronic states were searched for at both minima's structures, and not at the other points. The points take a looser SCF tolerance than the default, which moved a test's energy by under 0.2 meV. Where the carrier leaves its orbital on the defect, the difference of the two curves is extended as a straight line. Levels have Kumagai and Oba's correction (Phys. Rev. B 89, 195205), and count from that method's own band edges. Cross-sections follow Alkauskas, Yan and Van de Walle (Phys. Rev. B 90, 075202), on each method's anharmonic curves. All take HSE06's electron–phonon coupling with the bands within 26 meV of the edge, uncorrected for the cell's charge, and a point charge's Sommerfeld factor at HSE06's harmonic mean mass. That analysis is by our own code. There is no spin–orbit coupling, dispersion term, vibrational entropy or narrowing of the gap by vibrations.", "lab_check": {"result": "This kind missed most of the marks that were set before it was compared with measurements. Only its levels passed. The figures are HSE06's, mostly for Si, Ge and GaN, and no gate oxide or silicon nitride was checked.", "levels": "Passed in HSE06 and DD-r²SCAN, and missed in the other two. 55 of 57 were found, and missed by 0.13 eV on average (10% of the gap), and by up to 0.67. DD-r²SCAN's missed by 0.13, HISS's by 0.18 and r²SCAN's by 0.28. Differences within a host missed by 0.14 eV, which is 90% of their mean size, though those over 0.2 eV had the right sign in 93% of pairs. The only three in oxides (Ga₂O₃ and ZnO) were all about 0.4 eV too shallow (34 to 71% of their depth). HSE06's gaps of GaN and AlN are 8% too narrow, and the other hybrids' 5 to 16% too wide. Oxides' gaps may be further off.", "relaxation_energies": "Missed. 20 were too large by 0.17 eV on average (53% of the measured mean), as an offset and not a factor, and the other hybrids' were larger still. In GaN about 0.07 eV of that comes from how the measured ones are defined. Changes within a host were good to 28%, and those over 0.1 eV had the right sign in 96% of pairs. Ten phonon energies were 37% too low, largely as they leave out the ions beyond the cell.", "light": "Missed. All 16 energies were too low, by 0.45 eV on average (17%; DD-r²SCAN's missed by 12% and HISS's by 11%) and by up to 1.3 in ZnO, though changes over 0.2 eV within a host all had the right sign. Ten widths in GaN were within 11% on average, but their order was unreliable.", "cross_sections": "Missed badly. 30 of 44 got a value. The 16 that release under three times their relaxation energy were off by a median factor of 10, and by up to 10⁵. The other 14 were off by a median factor of about 6,000, and by up to 10¹⁰ or more, nearly all too low, as were all 7 at attractive centres.", "barriers": "Missed. The cross-sections' own had a value for only 11, which missed by 0.02 eV on average, or as much as their size. Of the 16 classical barriers on the curves, 8 were under 0.1 eV, and the rest were 0.12 to 2.3 eV. So a high barrier or a small cross-section here doesn't show that the real capture is slow."}, "known_error": "A random sample, of 69 levels of 25 defects, was repeated in HSE06 in a cell about twice as large, at one k-point. In gaps over 2 eV the levels moved by 0.3% of the gap on average, the relaxation energies by 1.5% of their mean and the barriers by 5% of theirs. In narrower gaps those were 1.3%, 7% and 27%, the last mostly in a few cases. Cross-sections typically moved under twofold, but at worst by over 10⁵ (in Ge). By the later, fuller set of those repeats, about one in nine distances between the minima, and one in seven Huang–Rhys factors, moved by 10% or more. Searching 26 crossings in all coordinates changed their barriers by about 20% of their mean, and lowered 5 by over 0.1 eV. In a small cell, VASP's HSE06 repeated 172 sums of the two relaxation energies to 0.3% of their mean in the wider gaps, and to 0.5% in the narrower. In one more it ended in another electronic state, and was 55% higher. A barrier that rests on an extended curve is rough. Searching 61 defects again, with three times the random moves, found a lower state at 7 of their 183 stable charges (4%).", "definitions": "Q is the mass-weighted distance along the straight line from the higher charge's minimum (x = 0) to the lower's (x = 1). A charge's relaxation energy is its energy at the other's structure above its own minimum. Its phonon energy is from the cell's curvature along Q about that minimum, and its Huang–Rhys factor counts the phonons in its relaxation. A barrier on the curves is the least classical energy at which the two states meet, with the carrier at its band's edge. Tunnelling or a crossing off the line can make a real activation energy far lower, and a repulsive centre's field adds to it. Marcus's is (released − λ)²/4λ, for the mean relaxation energy λ, where the two are within twofold. A capture is inverted if it releases more than the final charge's relaxation energy. Light's energies are vertical ones, between the level and that band's edge. They're given where they lie in the gap and both charges keep the carrier on the defect, and don't show that it glows. A width is at half height, for a Gaussian. It takes one vibration along the line for all those in the cell, and so is narrower than they would give wherever soft and stiff ones both take part. A cross-section is for direct capture by many phonons alone, into one final structure, and is the coefficient over √(3kT/m), with the density-of-states mass. It leaves out capture through excited or hydrogen-like states, other vibrations, Auger capture and light, so a real one can be far larger. The carrier is taken to be in its band, though many oxides trap holes by themselves. A host's atom between the sites, with an empty site beside it, has sometimes just swung aside by about 1 Å, with its bonds whole. A small v is a vacancy.", "notes_with_values_in_HSE06_unless_they_name_another_method": ["Some of these results are doubtful; see the notes after them."], "band_gap_eV": {"HSE06": 5.29, "DD-r²SCAN": 5.59, "HISS": 6.02, "r²SCAN": 4.36}, "level_above_valence_band_eV": {"HSE06": 3.08, "DD-r²SCAN": 3.21, "HISS": 3.52, "r²SCAN": 2.59}, "distance_between_the_minima_u½Å": {"HSE06": 0.34, "DD-r²SCAN": 0.34, "HISS": 0.35, "r²SCAN": 0.32}, "longest_move_of_an_atom_Å": {"HSE06": 0.04, "DD-r²SCAN": 0.05, "HISS": 0.06, "r²SCAN": 0.04}, "states": [{"charge": -1, "net_spin_μB": 1, "structure_in_HSE06": "A 4-fold site of C is empty. A 4-fold site of C is empty. The two empty sites are 1.54 Å apart.", "relaxation_energy_eV": {"HSE06": 0.08, "DD-r²SCAN": 0.1, "HISS": 0.11, "r²SCAN": 0.07}, "phonon_energy_meV": {"HSE06": 79, "DD-r²SCAN": 84, "HISS": 86, "r²SCAN": 76}, "Huang_Rhys_factor": {"HSE06": 1.1, "DD-r²SCAN": 1.2, "HISS": 1.3, "r²SCAN": 0.9}}, {"charge": -2, "net_spin_μB": 0, "structure_in_HSE06": "A 4-fold site of C is empty. A 4-fold site of C is empty. The two empty sites are 1.54 Å apart.", "relaxation_energy_eV": {"HSE06": 0.08, "DD-r²SCAN": 0.09, "HISS": 0.1, "r²SCAN": 0.07}, "phonon_energy_meV": {"HSE06": 77, "DD-r²SCAN": 81, "HISS": 83, "r²SCAN": 76}, "Huang_Rhys_factor": {"HSE06": 1.0, "DD-r²SCAN": 1.1, "HISS": 1.2, "r²SCAN": 0.91}}], "electron_capture": {"reaction": "v_C–v_C(-1) + e⁻ → v_C–v_C(-2)", "centre": "repulsive", "energy_released_eV": {"HSE06": 2.22, "DD-r²SCAN": 2.37, "HISS": 2.5, "r²SCAN": 1.77}, "barrier_on_the_curves_eV": {"HSE06": "over 2.5", "DD-r²SCAN": "over 2.5", "HISS": "over 2.5", "r²SCAN": "over 2.5"}, "Marcus's_barrier_eV": {"HSE06": "over 2.5", "DD-r²SCAN": "over 2.5", "HISS": "over 2.5", "r²SCAN": "over 2.5"}, "emitted_light_eV": {"HSE06": 2.14, "DD-r²SCAN": 2.28, "HISS": 2.4, "r²SCAN": 1.7}, "its_width_at_0_K_eV": {"HSE06": 0.18, "DD-r²SCAN": 0.2, "HISS": 0.21, "r²SCAN": 0.17}, "absorbed_light_that_frees_the_carrier_eV": {"HSE06": 2.3, "DD-r²SCAN": 2.47, "HISS": 2.6, "r²SCAN": 1.84}, "doubts_on_the_cross_section": "In HSE06 the capture releases over three times its relaxation energy, where one vibration gives far too little, and other routes usually take over.", "direct_multiphonon_cross_section_at_300_K_cm²": {"HSE06": "under 1e-24", "DD-r²SCAN": "under 1e-24", "HISS": "under 1e-24", "r²SCAN": "under 1e-24"}, "in_HSE06": {"coupling_eV_per_u½Å": 0.033, "coupling_taken_at": "v_C–v_C(-2)", "Sommerfeld_factor_at_300_K": 0.00065}}, "hole_capture": {"reaction": "v_C–v_C(-2) + h⁺ → v_C–v_C(-1)", "centre": "attractive", "energy_released_eV": {"HSE06": 3.08, "DD-r²SCAN": 3.21, "HISS": 3.52, "r²SCAN": 2.59}, "barrier_rests_on_an_extended_curve_in": "HSE06, DD-r²SCAN, HISS and r²SCAN", "barrier_on_the_curves_eV": {"HSE06": "over 2.5", "DD-r²SCAN": "over 2.5", "HISS": "over 2.5", "r²SCAN": "over 2.5"}, "Marcus's_barrier_eV": {"HSE06": "over 2.5", "DD-r²SCAN": "over 2.5", "HISS": "over 2.5", "r²SCAN": "over 2.5"}, "emitted_light_eV": {"HSE06": 2.99, "DD-r²SCAN": 3.11, "HISS": 3.41, "r²SCAN": 2.52}, "its_width_at_0_K_eV": {"HSE06": 0.19, "DD-r²SCAN": 0.22, "HISS": 0.23, "r²SCAN": 0.17}, "absorbed_light_that_frees_the_carrier_eV": {"HSE06": 3.16, "DD-r²SCAN": 3.3, "HISS": 3.62, "r²SCAN": 2.66}, "doubts_on_the_cross_section": "In HSE06 the capture releases over three times its relaxation energy, where one vibration gives far too little, and other routes usually take over. An attractive centre often captures much faster through its hydrogen-like states.", "direct_multiphonon_cross_section_at_300_K_cm²": {"HSE06": "under 1e-24", "DD-r²SCAN": "under 1e-24", "HISS": "under 1e-24", "r²SCAN": "under 1e-24"}, "in_HSE06": {"coupling_eV_per_u½Å": 0.018, "coupling_taken_at": "v_C–v_C(-1)", "Sommerfeld_factor_at_300_K": 32.0}}, "agreement_between_methods": {"the_level_lies": {"in the gap's upper half": "HSE06, DD-r²SCAN, HISS and r²SCAN"}, "the_lower_barrier_on_the_curves_is": {"neither, within 0.05 eV or both too high": "HSE06, DD-r²SCAN, HISS and r²SCAN"}, "the_electron's_capture_is": {"inverted": "HSE06, DD-r²SCAN, HISS and r²SCAN"}, "the_hole's_capture_is": {"inverted": "HSE06, DD-r²SCAN, HISS and r²SCAN"}, "range_of_λ_among_the_hybrids_as_percent_of_its_mean": 23}, "atoms_in_HSE06": {"bonds_and_near_distances_that_change_most_Å_from_-1_to_-2": ["C5–C6 2.724 → 2.641", "C7–C11 1.567 → 1.554", "C8–C12 1.567 → 1.554", "C10–C6 1.489 → 1.502", "C5–C9 1.489 → 1.502", "C1–C7 1.512 → 1.502", "C8–C1 1.512 → 1.502"], "shortest_distances_between_a_vacancy's_neighbours_Å": ["C–C 2.63 → 2.64 (2.52 in the perfect crystal)", "C–C 2.63 → 2.64 (2.52 in the perfect crystal)", "C–C 2.64 → 2.64 (2.52 in the perfect crystal)", "C–C 2.64 → 2.64 (2.52 in the perfect crystal)", "C–C 2.65 → 2.64 (2.52 in the perfect crystal)", "C–C 2.72 → 2.64 (2.52 in the perfect crystal)"], "columns": "atom | place at x = 0, in Å from the defect's middle | move to x = 1, in Å | moments at x = 0 and 1, in μB", "nearest_atoms": ["C1 | -1.38 -0.47 1.38 | 0.00 -0.02 0.00 | 0.34 -0.41", "C2 | 1.38 0.48 -1.38 | 0.00 0.01 0.00 | 0.38 0.41", "C3 | -0.49 -1.38 -1.39 | 0.00 0.00 0.01 | 0.42 0.41", "C4 | 1.39 -1.38 0.49 | -0.01 0.00 0.00 | 0.42 0.41", "C5 | -1.42 1.38 -0.51 | 0.04 0.00 0.02 | -0.45 -0.41", "C6 | 0.51 1.38 1.42 | -0.02 0.00 -0.04 | -0.45 -0.41", "C7 | -0.43 -1.31 2.20 | -0.01 -0.01 0.01 | 0.03 -0.02", "C8 | -2.21 -1.31 0.43 | -0.01 -0.01 0.01 | 0.03 -0.02", "C9 | -2.23 0.44 -1.34 | 0.01 0.01 0.01 | -0.03 -0.02", "C10 | 1.34 0.44 2.23 | -0.01 0.01 -0.01 | -0.03 -0.02", "C11 | -1.33 -2.22 3.11 | 0.00 -0.01 0.01 | 0.02 -0.02", "C12 | -3.11 -2.22 1.33 | -0.01 -0.01 0.00 | 0.02 -0.02"]}, "curves_in_HSE06": {"columns": "x | Q in u½Å | the cell's energy in eV above its own minimum, of v_C–v_C(-1) | of v_C–v_C(-2). Brackets mark a point that the curve leaves out, as one charge's electrons are changing their state there or before it, and a dash one that wasn't obtained.", "points": ["-5.53 | -1.86 | 2.596 | 3.376", "-4.05 | -1.37 | 1.398 | 2.033", "-2.66 | -0.89 | 0.600 | 1.068", "-1.29 | -0.43 | 0.141 | 0.420", "0.00 | 0.00 | 0.000 | 0.080", "0.25 | 0.08 | 0.005 | 0.045", "0.50 | 0.17 | 0.021 | 0.020", "0.75 | 0.25 | 0.047 | 0.005", "1.00 | 0.34 | 0.083 | 0.000", "2.32 | 0.78 | 0.433 | 0.140", "3.73 | 1.26 | (0.980) | 0.600", "5.17 | 1.74 | (1.374) | 1.399", "6.69 | 2.25 | – | 2.597"]}, "host_crystal": {"primitive_cell_Å": ["0.0000 1.7799 -1.7799", "-1.7799 -1.7799 0.0000", "0.0000 1.7799 1.7799"], "supercell_matrix": [[-3, 0, 3], [-3, 0, -3], [-3, -6, -3]], "nearest_image_Å": 10.7, "means_over_directions_in_r²SCAN": {"optical_permittivity": 5.78, "static_permittivity": 5.78}, "masses_of_one_band_and_valley_in_HSE06": {"electron": {"density_of_states": 0.48, "harmonic_mean": 0.37}, "hole": {"density_of_states": 0.61, "harmonic_mean": 0.33}}}, "notes_on_the_results": {"notes_with_values_in_HSE06_unless_they_name_another_method": ["In the search for starts v_C–v_C(-1) had another spin within 0.1 eV, so its spin is undecided.", "v_C–v_C(-1) has opposed moments, and may be a broken-symmetry stand-in for its true spin state.", "v_C–v_C(-2) has opposed moments, and may be a broken-symmetry stand-in for its true spin state.", "In HSE06, DD-r²SCAN and HISS v_C–v_C(-1) changes its electronic state on the way to the valence band, probably as its remaining electron hops to the carrier's atom. Its curve is extended from before that change."]}, "run_times": ["HSE06 relaxation and search for lower electronic states in our DFT code, 3 runs (214 atoms): 23 to 26 s each on one H100.", "HSE06 in our DFT code: both charges' relaxations, the points of both curves, and the searches for lower electronic states (214 atoms): 228 s on one H100.", "HSE06 relaxation of the perfect supercell, and band edges in the primitive cell, in our DFT code (216 atoms): 9 s on one H200.", "HSE06 electron–phonon couplings with the band edges in our DFT code (214 atoms): 128 s on one H100.", "DD-r²SCAN in our DFT code: both charges' relaxations, the points of both curves, and the searches for lower electronic states (214 atoms): 251 s on one H100.", "DD-r²SCAN relaxation of the perfect supercell, and band edges in the primitive cell, in our DFT code (216 atoms): 15 s on one H200.", "HISS in our DFT code: both charges' relaxations, the points of both curves, and the searches for lower electronic states (214 atoms): 259 s on one H100.", "HISS relaxation of the perfect supercell, and band edges in the primitive cell, in our DFT code (216 atoms): 27 s on one H200.", "r²SCAN in our DFT code: both charges' relaxations, the points of both curves, and the searches for lower electronic states (214 atoms): 1,253 s on 32 vCPUs (AMD EPYC 9755).", "r²SCAN relaxation of the perfect supercell, and band edges in the primitive cell, in our DFT code (216 atoms): 27 s on 32 vCPUs (Intel Xeon)."]}